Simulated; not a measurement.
{"formula": "CdMn5Br12", "space_group": "C2/m", "property": "magnetic ordering temperature, exchange couplings and magnons", "method": {"name": "r²SCAN+U+rVV10 (U = 1.7 eV on Mn) fit to collinear orders' energies, with a classical Monte Carlo", "program": "The DFT code and UppASD 6.0.2", "known_error": "On oxides and fluorides with a U it was mostly too low, and came within a quarter of the measured ordering temperature for 7 of 9 in our first test but only 1 of 11 in a second, where it gave 0.1 to 2 times the measured one, and it was far too high for a ferromagnetic iodide."}, "notes": ["These values belong to the calculated collinear order, which may well not be the real one, and another order would have others.", "The couplings are from the energies of collinear orders, with the relaxed crystal held. 25 runs were made, in cells of up to 36 atoms. The k-meshes have 12 to 24 points.", "In a ferrimagnet the Curie–Weiss temperature describes only the susceptibility far above the transition, and says little about the transition itself.", "The Curie–Weiss temperature is much rougher than an ordering temperature, and can have the wrong sign where couplings compete.", "A coupling's neighbours are the number of such pairs that an atom of its first site has, on average.", "With the same couplings, quantum spins S would have mean-field and Curie–Weiss temperatures (S + 1)/S times as large as these classical ones.", "With a U the couplings and magnons may still be too strong. Classical spins order too low, which can hide that in the temperature.", "An element's sites are numbered as they come in the structure.", "The remaining notes are on the crystal's structure and ground state.", "In our tests on five chlorides and bromides, the gap in r²SCAN with a U was up to 1.5 eV too narrow.", "r²SCAN+U+rVV10 can choose the wrong magnetic order, or give one to a crystal that really has none."], "caution": "Some of these results are doubtful; see the notes after them.", "values": {"curie_temperature_K": 7.3, "mean_field_temperature_K": 12, "curie_weiss_temperature_K": 5.7, "model_keeps_the_order": true, "magnon_bandwidth_meV": 2.6, "mean_spins_with_what_they_induce_μB": {"Mn1": 5.0, "Mn2": 5.0, "Mn3": 5.0}, "chief_couplings": [{"pair": "Mn1–Mn3", "distance_Å": 3.88, "neighbours": 4, "spins": "parallel", "J_meV": 0.73}, {"pair": "Mn2–Mn2", "distance_Å": 3.88, "neighbours": 2, "spins": "parallel", "J_meV": 1.02}, {"pair": "Mn2–Mn2", "distance_Å": 3.88, "neighbours": 1, "spins": "parallel", "J_meV": 0.68}, {"pair": "Mn2–Mn2", "distance_Å": 6.72, "neighbours": 2, "spins": "parallel", "J_meV": -0.33}, {"pair": "Mn3–Mn3", "distance_Å": 3.88, "neighbours": 2, "spins": "parallel", "J_meV": 0.7}, {"pair": "Mn3–Mn3", "distance_Å": 6.72, "neighbours": 2, "spins": "parallel", "J_meV": -0.23}, {"pair": "Mn3–Mn3", "distance_Å": 6.72, "neighbours": 4, "spins": "parallel", "J_meV": -0.08}, {"pair": "Mn1–Mn2", "distance_Å": 6.65, "neighbours": 4, "spins": "opposed", "J_meV": -0.07}, {"pair": "Mn1–Mn2", "distance_Å": 7.7, "neighbours": 4, "spins": "opposed", "J_meV": -0.09}, {"pair": "Mn2–Mn3", "distance_Å": 6.65, "neighbours": 2, "spins": "opposed", "J_meV": -0.19}, {"pair": "Mn2–Mn3", "distance_Å": 6.65, "neighbours": 2, "spins": "opposed", "J_meV": -0.12}]}, "structure": {"cell": {"a": 6.724, "b": 11.646, "c": 12.723, "beta": 100.14}, "sites": [["Cd", "2a", 0, 0, 0], ["Mn", "2d", 0, 0.5, 0.5], ["Mn", "4g", 0, 0.3334, 0], ["Mn", "4h", 0, 0.1667, 0.5], ["Br", "4i", 0.2066, 0, 0.6205], ["Br", "4i", 0.3831, 0, 0.1232], ["Br", "8j", 0.2068, 0.3334, 0.6204], ["Br", "8j", 0.13, 0.171, 0.8768]], "relaxed_in": "r²SCAN+U+rVV10 (U = 1.7 eV on Mn)", "starting_structure": "a guess, made by putting other elements into another crystal's structure, and relaxing or resizing it with learned potentials"}, "ground_state": {"method": "r²SCAN+U+rVV10", "program": "dft", "energy_above_hull_meV_per_atom": 1, "magnetic_order": "ferrimagnetic", "kind_of_order_is_decided_in_this_method": false}, "notes_on_the_results": {"notes": ["They are fitted to E = −Σ J e·e over pairs of unit vectors, so a positive J favours parallel spins. There are 16 couplings, out to 7.7 Å, which take in those of longer bonds. Of the couplings, 5 are too small to tell from none, and taken as none. The fit has no separate term for 2 bonds within that reach, the shortest at 7.70 Å, so their couplings are either missing or taken in by others. The fit misses the energies by 0.06 meV per spin, where those energies span 2.9 meV per spin. So large a misfit could hide weak couplings that matter, so the results are rough.", "All of one atom's couplings add up to: Mn1 +3.57, Mn2 +3.01, Mn3 +2.70 meV. In such a sum each counts as positive where it favours this order. In the model, parallel spins lie 0.76 meV per spin above this order, with the structure held.", "In the model this order is stable against every small turn, so no spiral, canting or other order lies lower.", "The magnons are from linear spin-wave theory without anisotropy, and the long waves' energy doesn't go as the square of their wavevector, so no stiffness is given for them.", "The remaining notes are on the crystal's structure and ground state.", "The magnetic order is undecided, since the lowest states are too close to rank with confidence."]}, "run_times": {"this_property": ["r²SCAN+U+rVV10 single point, 25 runs (spin-polarised): from 12 s (18 atoms, 24 k-points) to 60 s (36 atoms, 12 k-points) on 16 vCPUs (Intel Xeon), summing to 12 min.", "UppASD, classical Heisenberg Monte Carlo temperature scan with the model's ground state and spin waves (5 spins and 33 couplings per cell, supercells of some thousands of spins): 17 s on 16 vCPUs (Intel Xeon).", "Together these used 3.2 vCPU-hours."]}}